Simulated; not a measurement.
{"formula": "Mg3Pt2", "space_group": "C2/m", "property": "relaxed structure and formation energy", "method": {"name": "r²SCAN", "program": "our DFT code", "known_error": "On alloys and other crystals with few anions or none in our tests, it missed measured formation enthalpies by 0.05 eV per atom and volumes by 1.5% on average. Its competing phases and elements may have used any of our builds. Put on one zero, their energies agreed within 0.13 meV per atom in nine of ten, but about one magnetic run in fifty ended in another state."}, "notes": ["A learned potential took the relaxation's first steps, and DFT finished it. No distortion of lower symmetry was looked for, except any that an order of spins or orbitals brings, so the crystal may be unstable against one.", "The values with spin–orbit coupling rest on a further run, with no atom moved. All the others leave it out. In our tests on six compounds, our DFT code and VASP differed by 0.01 eV per atom on average in the coupling's effect on the formation energy.", "The hull is built from a list of measured and predicted phases of these elements, in the same method. Most of those were relaxed by a learned potential and then loosely by DFT, which in a few left the potential's cell as it was.", "In our tests the cohesive energies of 22 transition metals missed by 0.4 eV per atom on average, and a compound carries its elements' errors in proportion.", "The states at the Fermi level are averaged over about 0.1 eV.", "A label such as Mg1 counts that element's sites, in the structure's order.", "The formation energy is relative to hcp Mg and fcc Pt."], "values": {"formation_energy_eV_per_atom": -0.766, "energy_above_hull_meV_per_atom": 54, "cohesive_energy_eV_per_atom": 4.06, "band_gap_eV": 0.0, "states_at_fermi_level_per_eV_per_atom": 0.29, "unenhanced_sommerfeld_coefficient_mJ_per_K2_per_mol_of_atoms": 0.69, "density_g_per_cm3": 9.49, "volume_Å3_per_atom": 16.2, "magnetic_order": "none", "formation_energy_with_spin_orbit_eV_per_atom": -0.73, "band_gap_with_spin_orbit_eV": 0.0, "states_at_fermi_level_with_spin_orbit_per_eV_per_atom": 0.31, "dimensions_of_bonding": 3, "is_polar": false, "nearest_neighbours_Å": {"Mg–Pt": 2.64, "Mg–Mg": 2.78}, "neighbours": {"Mg1": "8 Mg (2 at 2.78, 4 at 2.86 and 2 at 2.88 Å) and 6 Pt (4 at 3.03 and 2 at 3.24 Å)", "Mg2": "6 Pt (2 at 2.74 and 4 at 2.78 Å) and 6 Mg (2 at 2.78 and 4 at 3.12 Å)", "Mg3": "7 Pt at 2.74 to 2.80 Å and 7 Mg at 2.88 to 3.34 Å", "Mg4": "6 Pt at 2.64 to 2.80 Å and 7 Mg at 2.86 to 3.25 Å", "Pt1": "9 Mg (8 at 2.64 to 2.80 and 1 at 3.24 Å) and 2 Pt at 3.14 Å", "Pt2": "10 Mg at 2.73 to 3.03 Å"}, "lowest_mixture_of_other_formulas": [{"formula": "Mg2Pt", "space_group": "I4/mcm", "share_of_atoms": 0.6, "formation_energy_eV_per_atom": -0.739, "structure_is_from": "the Materials Project"}, {"formula": "MgPt", "space_group": "P4/mmm", "share_of_atoms": 0.4, "formation_energy_eV_per_atom": -0.912, "structure_is_by_analogy": true}], "energy_above_that_mixture_meV_per_atom": 42}, "structure": {"cell": {"a": 13.798, "b": 4.436, "c": 5.553, "beta": 107.58}, "sites": [["Mg", "2a", 0, 0, 0], ["Mg", "2c", 0, 0, 0.5], ["Mg", "4i", 0.2084, 0, 0.3138], ["Mg", "4i", 0.3915, 0, 0.1172], ["Pt", "4i", 0.198, 0, 0.8028], ["Pt", "4i", 0.4052, 0, 0.6314]], "relaxed_in": "r²SCAN", "before_relaxation": {"source": "a calculated one from the Alexandria database", "space_group": "C2/m", "cell": {"a": 14.228, "b": 4.43, "c": 5.601, "beta": 109.38}, "sites": [["Mg", "2a", 0, 0, 0], ["Mg", "2c", 0, 0, 0.5], ["Mg", "4i", 0.2088, 0, 0.3115], ["Mg", "4i", 0.3908, 0, 0.1203], ["Pt", "4i", 0.1973, 0, 0.7991], ["Pt", "4i", 0.4055, 0, 0.6379]]}}, "notes_on_the_results": {"notes": ["The crystal lies 54 meV per atom above another structure of this formula, one from our own calculations in space group C2/c. That structure has a formation energy of −0.820 eV per atom and 17.3 Å³ per atom, and is listed with 10 atoms in its primitive cell. On its own mesh of k-points, that structure's gap is zero in r²SCAN.", "No lower state came from starting with parallel spins."]}, "run_times": {"relaxation_and_ground_state": ["The learned potential PET-MAD, first guess at the structure, which DFT may not use (10 atoms): 9 s on 4 vCPUs (Intel Xeon).", "Our DFT code, r²SCAN single point, 2 runs (10 atoms): 7 s (60 k-points, spin-polarised) and 12 s (200 k-points, light settings) on 4 vCPUs (AMD EPYC).", "Our DFT code, r²SCAN single point, 3 runs (10 atoms): from 8 s (200 k-points, spin-polarised, light settings) to 12 s (576 k-points) on 16 vCPUs (AMD EPYC), summing to 29 s.", "Our DFT code, r²SCAN relaxation (10 atoms, 243 k-points, 4 steps): 15 s on 16 vCPUs (Intel Xeon).", "Our DFT code, r²SCAN single point with band energies (10 atoms, 315 k-points, bands at 433 k-points): 19 s on 16 vCPUs (AMD EPYC).", "Our DFT code, r²SCAN single point with density of states (10 atoms, 128 k-points, 1,024-point k-mesh for the density of states): 12 s on 16 vCPUs (AMD EPYC).", "Our DFT code, r²SCAN+SOC single point with density of states (10 atoms, 128 k-points, 1,024-point k-mesh for the density of states): 59 s on 16 vCPUs (Intel Xeon).", "Together these used 38 vCPU-minutes."]}}